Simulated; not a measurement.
{"material": "amorphous SiO₂/largely crystalline HfO₂ with an oxide layer of 50% Tb and 50% W", "family": "dipole layers between amorphous silica and largely crystalline hafnia", "design": {"dopant": "W", "codopant": "Tb", "share": 50}, "added_cations_1e14_per_cm2": {"Tb": 3.63, "W": 3.63}, "method": "Learned potentials made this structure. NEP89 quenched the two films, and PET-MAD relaxed them, and then, with every mass set to 25 u, melted the middle of the stack at 5000 K, held it at 3200 K for 4.5 ps, cooled it to 1400 K in 9 ps and then to 100 K, and relaxed it. r²SCAN in our DFT code at 500 eV (PAW, Γ point, dipole correction) then relaxed it for up to 12 steps, towards 0.12 eV/Å. Atoms tagged 0 stayed where the potentials put them, and those tagged 2 moved as one body. The undoped stacks' and crystalline oxides' values were calculated beforehand in our DFT code, with the same PAW files. A threshold shift is the vacuum step of a blank, which is the same stack with a layer of HfO₂, less this stack's. The learned potential is poor for open 4f shells, so it melted Y in place of Tb, and only the DFT relaxation tells the two apart. There Tb is trivalent, with its 4f electrons held in the core, so their levels are left out of the gap.", "check_against_measurements": "This method missed its check: for six elements, differences between mean shifts were 0.32 V off, where 0.25 was allowed and predicting no change gives 0.44. That supports a large change's direction, and not its size. The other quantities are unchecked. No measured shift was compared for Tb. No measured shift was compared for W.", "limits": "There is no silicon channel, gate metal or fixed charge, and the layer was put at the interface by hand. The potentials have no explicit long-range electrostatics. PET-MAD's energies favour large dipoles more than r²SCAN's do, so it probably exaggerates differences between layers. The slab's free faces can set its gap. The melt's height is fixed by an assumed volume for each oxide, which the added thickness mostly repeats.", "note": "This is one small glass. Its step scatters from glass to glass by 0.6 to 1.2 V, depending on the layer, so only the mean of many is a prediction. A state's shares are as our DFT code divides it among the atoms, and another division would give other shares.", "caution": "Some of these results are doubtful; see the notes after them.", "zero_of_the_shifts": "The blank only adds HfO₂ to HfO₂, which should shift nothing, yet its vacuum step lies 0.26 ± 0.05 V from that of the stack with no layer, for an unknown cause. So the zero of these shifts is unsure by about that much, and those from the blank were mostly more negative than the measured ones. This layer's mean shift is negative from the blank and positive from the stack with no layer, so the calculation doesn't show which way it moves a threshold.", "threshold_shift_of_all_cells_V": {"mean": -0.208, "standard_error": 0.063, "cells": 125, "mean_from_the_stack_with_no_layer": 0.048}, "r2SCAN": {"vacuum_step_hafnia_less_silica_eV": -1.472, "slab_gap_eV": 2.624, "highest_filled_state_shares": {"Si": 0.04, "O": 0.96, "Hf": 0.0, "Tb": 0.01, "W": 0.0}, "lowest_empty_state_shares": {"Si": 0.0, "O": 0.37, "Hf": 0.05, "Tb": 0.0, "W": 0.58}, "threshold_shift_V": 0.62, "largest_force_left_eV_per_angstrom": 0.056, "dopants": {"Tb": {"effective_coordination_number": 4.71, "oxygen_bond_angstrom": 2.245, "share_of_its_oxygens_on_Si": 0.41, "share_of_its_oxygens_on_Hf": 0.29}, "W": {"effective_coordination_number": 4.52, "oxygen_bond_angstrom": 1.836, "share_of_its_oxygens_on_Si": 0.16, "share_of_its_oxygens_on_Hf": 0.47}}, "Si_O_Si_bridges": 44, "oxygens_on_one_Si": 8, "O_O_bonds": 0}, "structure_from_the_learned_potentials": {"cell_angstrom": [10.5, 10.5, 30.0], "elements": "Si O Si O O O O O O Si O O O O Si Si O Si O Si O O O O Si O Si Si O O Si O O Si Si Si O O O Si O Si O O O Si Si Si Si O O O O O O O O O O O Si Si O O Si O O Si O O O O O O O Hf Hf O O Hf O O O Hf O O Hf O Hf O O Hf O Hf O O Hf Hf O O Hf O O Hf O O O O Hf Hf Hf O O O O O Hf O Hf O O O O O O O O Hf Hf O O O Hf Hf Hf O O O O O O Hf Hf O O O Tb O W O O Tb Tb W Tb O O O O O O O O O W O O W O O", "tags": "00010100001101010001111001111001111101100101001000011001000111011110001111212111112121212121211111221211212122221112212222211211122122121222122211111111111111111111111111", "positions_angstrom": [[9.522, 5.212, 6.622], [1.116, 10.161, 7.832], [8.882, 2.516, 6.615], [5.293, 4.921, 16.982], [2.77, 6.05, 5.789], [9.083, 3.221, 13.744], [8.828, 3.955, 5.838], [6.67, 3.954, 9.188], [2.35, 8.626, 5.907], [1.227, 9.735, 6.242], [2.832, 9.758, 11.943], [8.35, 5.54, 12.561], [7.623, 1.512, 6.348], [4.072, 8.237, 10.254], [9.323, 7.994, 6.561], [3.529, 4.475, 9.308], [2.025, 3.406, 5.527], [4.542, 7.228, 9.072], [2.175, 1.933, 7.577], [2.259, 2.673, 10.945], [8.627, 1.381, 10.556], [0.294, 0.91, 9.639], [2.318, 4.182, 10.324], [5.944, 7.46, 8.254], [6.15, 8.318, 6.874], [3.146, 2.501, 12.299], [9.571, 5.456, 11.417], [10.284, 8.049, 9.666], [2.634, 1.379, 9.977], [8.635, 5.38, 7.989], [1.447, 2.0, 6.12], [6.96, 10.088, 10.93], [6.039, 2.032, 11.152], [6.444, 0.707, 11.999], [8.714, 4.803, 13.958], [10.186, 1.474, 11.04], [1.71, 0.561, 5.399], [4.364, 3.152, 9.587], [5.245, 0.043, 12.894], [3.375, 7.465, 6.357], [9.518, 6.581, 5.779], [8.982, 1.6, 13.675], [7.717, 8.217, 6.454], [4.454, 5.737, 9.652], [3.365, 7.484, 7.983], [2.111, 4.739, 6.503], [2.636, 8.354, 11.08], [8.258, 4.146, 8.964], [6.875, 0.624, 7.514], [3.033, 4.495, 7.798], [9.944, 7.774, 8.067], [7.425, 1.185, 13.254], [9.973, 0.918, 12.586], [5.924, 9.937, 6.966], [8.842, 2.826, 8.213], [9.349, 9.247, 10.245], [4.935, 7.755, 5.902], [0.576, 4.932, 7.001], [10.242, 9.147, 5.873], [1.341, 8.423, 10.039], [8.262, 10.38, 9.974], [5.847, 2.634, 9.657], [5.98, 1.523, 8.506], [9.775, 6.773, 10.502], [3.689, 9.994, 13.296], [9.035, 4.307, 10.372], [7.304, 9.623, 15.152], [1.67, 0.915, 8.73], [10.326, 1.927, 6.243], [8.086, 10.448, 8.359], [0.7, 2.661, 11.373], [3.742, 8.783, 14.345], [10.096, 4.22, 19.344], [4.782, 2.774, 14.874], [1.398, 4.616, 24.596], [1.394, 10.454, 19.15], [8.404, 6.061, 23.066], [3.191, 3.847, 18.894], [8.279, 8.857, 20.679], [10.188, 7.81, 20.459], [1.507, 3.64, 20.752], [1.395, 1.099, 20.943], [6.647, 2.226, 22.59], [10.249, 2.604, 20.529], [1.392, 2.173, 24.533], [8.261, 3.51, 20.784], [3.147, 3.469, 24.172], [1.216, 0.065, 17.027], [6.648, 3.476, 24.177], [1.384, 6.369, 20.88], [4.902, 9.867, 24.593], [3.19, 2.483, 20.479], [10.145, 7.468, 22.575], [3.093, 7.728, 20.388], [8.462, 0.965, 20.69], [1.422, 8.9, 20.611], [10.388, 6.312, 16.686], [4.77, 10.332, 18.965], [6.652, 10.196, 22.779], [8.404, 9.873, 24.59], [6.569, 2.41, 20.454], [3.152, 4.94, 22.781], [3.185, 6.363, 18.909], [6.55, 7.687, 20.47], [10.148, 10.195, 22.769], [0.149, 1.668, 18.811], [3.146, 2.218, 22.585], [7.325, 4.749, 14.905], [4.902, 0.81, 23.07], [10.152, 8.722, 24.159], [1.399, 0.807, 23.058], [10.14, 2.222, 22.579], [6.624, 0.984, 18.993], [0.907, 4.66, 17.221], [8.461, 6.366, 20.915], [8.4, 2.18, 24.542], [4.902, 6.058, 23.069], [6.783, 9.073, 18.797], [3.153, 8.721, 24.163], [6.662, 7.474, 22.584], [3.155, 7.467, 22.58], [3.154, 10.192, 22.772], [4.896, 4.619, 24.601], [4.711, 10.276, 16.942], [4.851, 8.856, 20.431], [1.401, 7.425, 24.528], [4.909, 1.081, 20.903], [1.501, 5.029, 19.167], [8.285, 5.02, 19.405], [8.411, 7.43, 24.541], [6.651, 4.946, 22.787], [2.999, 9.077, 18.638], [8.399, 0.814, 23.064], [1.401, 6.053, 23.062], [4.84, 5.082, 19.171], [4.894, 2.176, 24.546], [9.049, 8.005, 16.706], [4.907, 7.426, 24.539], [8.401, 4.624, 24.597], [10.15, 4.94, 22.776], [4.854, 6.335, 20.916], [6.657, 8.723, 24.169], [10.147, 3.47, 24.168], [1.402, 9.867, 24.583], [8.422, 4.942, 17.265], [6.602, 6.314, 19.048], [2.729, 9.154, 16.279], [10.05, 9.156, 14.521], [6.858, 4.167, 16.602], [1.415, 7.282, 15.898], [3.171, 1.109, 19.0], [1.526, 6.251, 13.719], [5.669, 0.71, 15.281], [8.947, 9.551, 15.791], [0.312, 2.053, 16.697], [9.842, 5.581, 14.839], [8.662, 0.142, 17.491], [9.335, 1.114, 15.198], [6.679, 3.766, 18.758], [3.299, 0.727, 14.304], [0.34, 5.185, 12.321], [2.987, 4.634, 13.996], [9.985, 9.532, 19.214], [1.794, 2.608, 15.241], [8.168, 10.212, 19.233], [6.89, 2.417, 16.379], [10.344, 6.691, 18.768], [3.169, 2.874, 14.141], [4.96, 3.646, 20.656], [2.422, 7.185, 12.111]]}, "structure_after_r2SCAN": {"cell_angstrom": [10.5, 10.5, 30.0], "elements": "Si O Si O O O O O O Si O O O O Si Si O Si O Si O O O O Si O Si Si O O Si O O Si Si Si O O O Si O Si O O O Si Si Si Si O O O O O O O O O O O Si Si O O Si O O Si O O O O O O O Hf Hf O O Hf O O O Hf O O Hf O Hf O O Hf O Hf O O Hf Hf O O Hf O O Hf O O O O Hf Hf Hf O O O O O Hf O Hf O O O O O O O O Hf Hf O O O Hf Hf Hf O O O O O O Hf Hf O O O Tb O W O O Tb Tb W Tb O O O O O O O O O W O O W O O", "tags": "00010100001101010001111001111001111101100101001000011001000111011110001111212111112121212121211111221211212122221112212222211211122122121222122211111111111111111111111111", "positions_angstrom": [[9.522, 5.212, 6.622], [1.116, 10.161, 7.832], [8.882, 2.516, 6.615], [5.235, 4.604, 16.847], [2.77, 6.05, 5.789], [9.054, 3.008, 13.637], [8.828, 3.955, 5.838], [6.67, 3.954, 9.188], [2.35, 8.626, 5.907], [1.227, 9.735, 6.242], [2.708, 9.683, 11.896], [8.321, 5.393, 12.5], [7.623, 1.512, 6.348], [4.077, 8.264, 10.227], [9.323, 7.994, 6.561], [3.509, 4.458, 9.315], [2.025, 3.406, 5.527], [4.542, 7.228, 9.072], [2.175, 1.933, 7.577], [2.282, 2.602, 10.953], [8.62, 1.377, 10.55], [0.275, 0.996, 9.578], [2.288, 4.104, 10.309], [5.944, 7.46, 8.254], [6.15, 8.318, 6.874], [3.219, 2.418, 12.271], [9.552, 5.422, 11.38], [10.255, 8.024, 9.663], [2.651, 1.31, 9.977], [8.635, 5.38, 7.989], [1.447, 2.0, 6.12], [6.944, 10.032, 10.837], [6.026, 1.984, 11.133], [6.391, 0.61, 11.916], [8.649, 4.583, 13.859], [10.19, 1.44, 11.024], [1.71, 0.561, 5.399], [4.362, 3.144, 9.591], [5.186, -0.094, 12.755], [3.375, 7.465, 6.357], [9.518, 6.581, 5.779], [8.937, 1.389, 13.578], [7.717, 8.217, 6.454], [4.413, 5.739, 9.662], [3.365, 7.484, 7.983], [2.111, 4.739, 6.503], [2.617, 8.286, 11.016], [8.258, 4.146, 8.964], [6.875, 0.624, 7.514], [3.033, 4.495, 7.798], [9.944, 7.774, 8.067], [7.375, 1.003, 13.188], [9.957, 0.736, 12.503], [5.924, 9.937, 6.966], [8.842, 2.826, 8.213], [9.393, 9.274, 10.237], [4.935, 7.755, 5.902], [0.576, 4.932, 7.001], [10.242, 9.147, 5.873], [1.324, 8.341, 9.992], [8.276, 10.375, 9.958], [5.846, 2.631, 9.654], [5.98, 1.523, 8.506], [9.682, 6.776, 10.504], [3.646, 9.867, 13.197], [9.081, 4.259, 10.337], [7.236, 9.316, 14.951], [1.67, 0.915, 8.73], [10.326, 1.927, 6.243], [8.086, 10.448, 8.359], [0.75, 2.552, 11.477], [3.717, 8.609, 14.183], [10.062, 3.805, 19.103], [4.76, 2.601, 14.893], [1.358, 4.24, 24.406], [1.348, 10.093, 18.989], [8.364, 5.685, 22.876], [3.146, 3.481, 18.713], [8.237, 8.514, 20.517], [10.14, 7.45, 20.294], [1.458, 3.276, 20.57], [1.356, 0.733, 20.765], [6.607, 1.849, 22.4], [10.202, 2.242, 20.348], [1.352, 1.797, 24.344], [8.231, 3.166, 20.609], [3.107, 3.092, 23.982], [1.189, -0.241, 16.864], [6.608, 3.099, 23.987], [1.332, 6.008, 20.688], [4.862, 9.491, 24.403], [3.149, 2.126, 20.296], [10.105, 7.092, 22.385], [3.057, 7.364, 20.209], [8.434, 0.603, 20.507], [1.384, 8.533, 20.437], [10.348, 6.037, 16.542], [4.737, 9.985, 18.83], [6.612, 9.819, 22.59], [8.364, 9.497, 24.401], [6.545, 2.068, 20.261], [3.112, 4.563, 22.591], [3.144, 6.003, 18.734], [6.517, 7.319, 20.285], [10.108, 9.818, 22.579], [0.084, 1.268, 18.662], [3.106, 1.842, 22.395], [7.239, 4.494, 14.752], [4.862, 0.434, 22.881], [10.112, 8.346, 23.969], [1.359, 0.431, 22.868], [10.1, 1.846, 22.389], [6.602, 0.623, 18.82], [0.9, 4.414, 17.048], [8.419, 6.006, 20.739], [8.36, 1.804, 24.352], [4.862, 5.682, 22.879], [6.752, 8.709, 18.621], [3.113, 8.344, 23.973], [6.622, 7.097, 22.394], [3.115, 7.091, 22.39], [3.114, 9.815, 22.582], [4.856, 4.243, 24.411], [4.697, 9.982, 16.816], [4.815, 8.487, 20.266], [1.361, 7.049, 24.338], [4.874, 0.723, 20.709], [1.466, 4.665, 18.989], [8.279, 4.672, 19.216], [8.371, 7.053, 24.351], [6.611, 4.57, 22.597], [2.971, 8.723, 18.482], [8.359, 0.438, 22.874], [1.361, 5.677, 22.872], [4.799, 4.722, 18.985], [4.854, 1.8, 24.356], [8.954, 7.686, 16.514], [4.867, 7.05, 24.349], [8.361, 4.248, 24.408], [10.11, 4.564, 22.587], [4.818, 5.97, 20.729], [6.617, 8.347, 23.979], [10.107, 3.093, 23.978], [1.362, 9.491, 24.393], [8.372, 4.611, 17.084], [6.574, 5.951, 18.873], [2.73, 8.874, 16.154], [9.972, 8.848, 14.321], [6.804, 3.858, 16.438], [1.365, 7.057, 15.797], [3.123, 0.75, 18.831], [1.577, 6.146, 13.629], [5.64, 0.467, 15.166], [8.873, 9.231, 15.599], [0.235, 1.73, 16.551], [9.783, 5.329, 14.74], [8.629, -0.206, 17.314], [9.281, 0.817, 15.063], [6.656, 3.416, 18.572], [3.312, 0.574, 14.24], [0.345, 5.142, 12.231], [2.985, 4.487, 13.991], [9.947, 9.141, 19.027], [1.75, 2.405, 15.146], [8.139, 9.845, 19.056], [6.925, 2.108, 16.21], [10.196, 6.317, 18.622], [3.164, 2.726, 14.123], [4.926, 3.28, 20.466], [2.478, 7.061, 11.988]]}, "notes_on_the_results": {"known_limit": "Where our DFT code holds a lanthanide's 4f shell in the core, it uses pslibrary's PAW files with an added f projector. That projector was set by agreement with VASP, so a repeat in VASP isn't wholly independent. "}, "run_times": ["melt and quench of 2 cells with the learned potential PET-MAD, 64 runs (170 atoms): 2,822 to 5,839 s each on 4 vCPUs (AMD EPYC, Intel Xeon).", "r²SCAN relaxation in our DFT code, 128 runs (170 atoms): 163 to 1,241 s each on 16 vCPUs (AMD EPYC, Intel Xeon).", "HSE06 single point in our DFT code, 3 runs (170 atoms): 606 to 1,069 s each on 16 vCPUs (AMD EPYC, Intel Xeon)."]}